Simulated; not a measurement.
{"formula": "SrCaHf2O6", "space_group": "Imm2", "property": "Seebeck coefficient against doping and temperature", "of": {"carriers": "holes"}, "method": {"name": "Boltzmann equation at a constant relaxation time, on HSE06's bands with spin–orbit coupling, as our own script fitted them to its levels and r²SCAN's", "program": "The DFT code and BoltzTraP2 26.3.1", "known_error": "In our only tests with gaps over 1 eV in r²SCAN, on three oxides and TiCoSb, whose gaps reach 2.2 eV, it fell short of all 14 measured coefficients, typically by a third."}, "notes": ["BoltzTraP2 interpolated the bands from 202 k-points that symmetry leaves distinct, and misses further points near the edges by about 1 meV.", "Each mass is that of one parabolic band with as many holes and the same conductivity or Seebeck coefficient.", "The values without an axis are for grains of all orientations side by side.", "While one sign of carrier conducts, the coefficient depends on how the relaxation time changes with energy, and not on its length. The second set of values has scattering in proportion to the density of states, which in doped crystals missed measurements by more, nearly always falling short, and sometimes had the wrong sign.", "Doping only moves the Fermi level in the static crystal's bands, which is crude at 10²¹ per cm³. Phonon drag and polarons are left out, and whether the crystal can be so doped or so heated isn't calculated.", "The remaining notes are on the crystal's structure and ground state.", "The gap in r²SCAN is typically 20 to 30% too narrow, by our tests."], "caution": "Some of these results are doubtful; see the notes after them.", "values": {"net_doping_per_cm3": [1e+18, 1e+19, 1e+20, 1e+21], "seebeck_coefficient_microvolt_per_K": {"300 K": [627, 433, 261, 128], "600 K": [785, 587, 391, 211], "900 K": [854, 656, 458, 267]}, "seebeck_coefficient_with_scattering_by_density_of_states_microvolt_per_K": {"300 K": [464, 269, 97, 26], "600 K": [630, 433, 240, 84], "900 K": [724, 526, 330, 150]}, "seebeck_coefficient_by_axis_microvolt_per_K": {"a": {"300 K": [609, 414, 242, 112], "600 K": [766, 568, 373, 196], "900 K": [842, 644, 446, 257]}, "b": {"300 K": [666, 473, 312, 172], "600 K": [831, 633, 437, 248], "900 K": [888, 690, 492, 297]}, "c": {"300 K": [635, 440, 264, 121], "600 K": [777, 579, 383, 201], "900 K": [840, 642, 444, 252]}}, "conductivity_over_relaxation_time_1e18_per_ohm_m_s": {"300 K": [0.018, 0.18, 1.7, 13], "600 K": [0.011, 0.11, 1.1, 9.4], "900 K": [0.0078, 0.078, 0.77, 7.2]}, "conductivity_over_relaxation_time_by_axis_1e18_per_ohm_m_s": {"a": {"300 K": [0.026, 0.26, 2.3, 15], "600 K": [0.013, 0.13, 1.3, 11], "900 K": [0.0087, 0.087, 0.86, 7.9]}, "b": {"300 K": [0.0082, 0.081, 0.76, 8.1], "600 K": [0.0072, 0.072, 0.72, 7.0], "900 K": [0.0063, 0.063, 0.63, 6.1]}, "c": {"300 K": [0.021, 0.21, 1.9, 15], "600 K": [0.012, 0.12, 1.2, 10], "900 K": [0.0083, 0.083, 0.82, 7.6]}}, "fermi_level_below_the_valence_band_top_eV": {"300 K": [-0.1, -0.04, 0.02, 0.1], "600 K": [-0.31, -0.2, -0.08, 0.06], "900 K": [-0.56, -0.38, -0.2, -0.01]}, "conductivity_mass_in_electron_masses": {"300 K": [1.5, 1.6, 1.7, 2.2], "600 K": [2.6, 2.6, 2.7, 3.0], "900 K": [3.6, 3.6, 3.7, 3.9]}, "seebeck_mass_in_electron_masses": {"300 K": [2.8, 2.9, 3.5, 4.9], "600 K": [4.8, 4.8, 4.9, 5.3], "900 K": [5.4, 5.4, 5.5, 5.6]}, "highest_power_factor_over_relaxation_time_1e10_W_per_m_K2_s": {"300 K": 21, "600 K": 42, "900 K": 51}, "doping_at_that_power_factor_per_cm3": {"300 K": 9e+20, "600 K": 1e+21, "900 K": 1e+21}, "seebeck_coefficient_at_that_power_factor_microvolt_per_K": {"300 K": 132, "600 K": 211, "900 K": 267}, "gap_of_these_bands_eV": 5.71}, "structure": {"cell": {"a": 5.761, "b": 8.043, "c": 5.729}, "sites": [["Sr", "2a", 0, 0, 0], ["Ca", "2b", 0, 0.5, 0.0335], ["Hf", "4d", 0, 0.2501, 0.5109], ["O", "2a", 0, 0, 0.4262], ["O", "2b", 0, 0.5, 0.618], ["O", "8e", 0.2414, 0.303, 0.2502]], "relaxed_in": "r²SCAN", "starting_structure": "a calculated one, made by putting other elements into a structure from the Materials Project or the Crystallography Open Database and relaxing it with the learned potential PET-OMat"}, "ground_state": {"method": "r²SCAN", "program": "dft", "energy_above_hull_meV_per_atom": 20, "magnetic_order": "none"}, "notes_on_the_results": {"notes": ["The bands are r²SCAN's, corrected by a fit to HSE06's own levels at 44 k-points. Near the edges the fit misses a point that is left out of it by about 5 meV, on average.", "The bands have a gap of 5.71 eV, against a gap of 4.65 eV in r²SCAN with spin–orbit coupling.", "Within 0.3 eV of their top, the valence bands have maxima at Γ (one valley), at the zone-boundary point k = (0, 1, 0) (one valley, 0.06 eV lower), at the zone-boundary point k = (0.5, 0, 0.5) (2 valleys, in one spin–orbit branch, 0.10 eV lower), at Γ (one valley, 0.13 eV lower) and further off at other points. Here k is in the reciprocal axes of the conventional cell. Valleys with a barrier of under 15 meV between them count as one. Where the coupling parts the spins, a valley that is named for a point may lie beside it.", "The highest power factor is sought among the dopings of 10¹⁷ to 10²¹ per cm³ that give the coefficient the carriers' own sign, and leave the Fermi level within 0.5 eV of the gap. At 600 and 900 K it is still rising at one of those limits."]}, "run_times": {"this_property": ["r²SCAN+SOC single point with band energies, 3 runs (10 atoms, 4×4×4 k-mesh): from 14 s (bands at 58 k-points) to 38 s (bands at 50 k-points) on 16 vCPUs, summing to 82 s.", "r²SCAN+SOC single point with band energies, 2 runs (10 atoms, 4×4×4 k-mesh): 16 s (bands at 9 k-points) and 33 s (bands at 8 k-points) on 4 vCPUs (Intel Xeon).", "Gaussian-process model of a hybrid's correction to the bands, 3 runs: 2 to 3 s each on 4 vCPUs (Intel Xeon), summing to 7 s.", "HSE06+SOC single point with band energies, 2 runs (10 atoms, 3×3×3 k-mesh, light settings): 65 s (bands at 20 k-points) and 65 s (bands at 16 k-points) on 16 vCPUs (AMD EPYC).", "BoltzTraP2, band interpolation and Boltzmann transport (10 atoms, 26 bands, 202 irreducible k-points): 11 s on 4 vCPUs (Intel Xeon).", "BoltzTraP2, band interpolation and search for valleys (10 atoms, 26 bands, 202 irreducible k-points): 4 s on 4 vCPUs (Intel Xeon).", "Together these used 61 vCPU-minutes."]}}